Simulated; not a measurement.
{"formula": "Rb2KNpCl6", "space_group": "P2_1/c", "property": "orbital make-up of the electronic states", "method": {"name": "r²SCAN+U (U = 1 eV on Np), with Löwdin's projections of the states", "program": "dft", "known_error": "We haven't tested it with a U on an f shell, and without a U another choice of orbitals often changes a share by 10 to 60% of itself, and typically moves a centre by 0.1 eV, or by 0.3 for an early metal's d and 0.7 for a metal's p."}, "notes": ["The DFT code projects the states on free atoms' orbitals, made orthogonal by Löwdin's method, and our own script averages over energy, so counts and shares are approximate.", "A shell's centre is the mean energy of the middle 80% of its filled states, over all its element's atoms, and its marks are the means around their 10% and 90% points. Its count includes its share of the bonds, so a formally empty shell has one too.", "Energies are from the valence-band top, and states are counted down to −12 eV, or −17 for Rb 4p, K 3p, Np 6d and Cl 3p. A shell may have gaps between its marks, so its centre is a mean and needn't be a level. Weight in a distant band can pull a mark far out, and the centre too.", "The U lowers the filled states of the shell that it acts on and raises the empty ones, so these figures depend on its size.", "In reality the 5f states of Np are much changed by spin–orbit coupling and by correlation, which are left out, so their figures are only a rough guide.", "The shares of the highest filled and the lowest empty state are means over any states that are degenerate with them. Those within 0.3 eV can differ, since a flatter band nearby can outweigh that state.", "The rest of the states lies in shells that aren't named, such as most elements' outer s, or in no orbital, as between the atoms. Most metals' empty p shells aren't projected on, so their neighbours' counts and shares take in part of that weight.", "The d shell of Np is wide enough to take in part of the neighbours' states, so its weight in the filled states can be too high.", "These states are calculated without spin–orbit coupling, which would split Rb 4p.", "The remaining notes are on the crystal's structure and ground state.", "The ground state's moments on neptunium are the spins alone, without the orbital moments that spin–orbit coupling brings. The real moments on neptunium, and their order, may be quite different, or they may vanish.", "With spin–orbit coupling a gap in r²SCAN+U is usually too narrow, so it needn't be nearer the real one than the gap without.", "r²SCAN+U can choose the wrong magnetic order, or give one to a crystal that really has none."], "caution": "The crystal's structure or ground state is in some doubt; see the notes after the results.", "structure": {"cell": {"a": 7.634, "b": 8.166, "c": 13.452, "beta": 125.23}, "sites": [["Rb", "4e", 0.2762, 0.0733, 0.7498], ["K", "2a", 0, 0, 0], ["Np", "2d", 0.5, 0, 0.5], ["Cl", "4e", 0.149, 0.0463, 0.2645], ["Cl", "4e", 0.2671, 0.6853, 0.0565], ["Cl", "4e", 0.3854, 0.2162, 0.0612]], "relaxed_in": "r²SCAN+U (U = 1 eV on Np)", "starting_structure": "a calculated one from the Alexandria database"}, "values": {"filled_shells": {"Rb 4p": {"electrons_per_atom": 6.0, "centre_eV": -10.64, "lower_mark_eV": -10.7, "upper_mark_eV": -10.6}, "K 3p": {"electrons_per_atom": 6.0, "centre_eV": -13.22, "lower_mark_eV": -13.3, "upper_mark_eV": -13.2}, "Np 6d": {"electrons_per_atom": 1.7, "centre_eV": null, "lower_mark_eV": null, "upper_mark_eV": -3.3}, "Np 5f": {"electrons_per_atom": 4.2, "centre_eV": -0.27, "lower_mark_eV": -2.0, "upper_mark_eV": 0.0}, "Cl 3p": {"electrons_per_atom": 5.6, "centre_eV": -3.08, "lower_mark_eV": -3.9, "upper_mark_eV": -2.6}}, "shares_within_0.3_eV_of_the_valence_band_top_percent": {"Np 5f": 92, "Cl 3p": 8, "the rest": 1}, "shares_within_0.3_eV_of_the_conduction_band_bottom_percent": {"Np 5f": 95, "Cl 3p": 3, "the rest": 2}, "shares_of_the_highest_filled_state_percent": {"Np 5f": 89, "Cl 3p": 11, "the rest": 1}, "shares_of_the_lowest_empty_state_percent": {"Np 5f": 97, "Cl 3p": 1, "the rest": 2}, "other_spins_edge_below_the_valence_band_top_eV": 2.45, "other_spins_edge_above_the_conduction_band_bottom_eV": 0.78, "top_and_bottom_have_opposite_spins": false}, "ground_state": {"method": "r²SCAN+U", "program": "dft", "energy_above_hull_meV_per_atom": 21, "magnetic_order": "ferromagnetic", "kind_of_order_is_decided_in_this_method": false}, "notes_on_the_results": {"notes": ["Part of Np 6d lies far down, among the s bands, which pull its lower mark down to −15.3 eV, and can pull its centre too, which comes out at −5.68 eV, so neither is given as a value.", "The highest energy at which Rb 4p holds most of the states is −10.55 eV, and the next band begins 6.25 eV above that. The highest energy at which K 3p holds most of the states is −13.15 eV, and the next band begins 2.45 eV above that.", "The remaining notes are on the crystal's structure and ground state.", "The magnetic order is undecided, since the lowest states are too close to rank with confidence. The spins lie 7.6 Å or more apart and hardly couple, so they would be paramagnetic at all but the lowest temperatures.", "The electrons with a U may settle in several states, and this is the lowest that a search found in this cell."]}, "run_times": {"this_property": ["r²SCAN+U single point with density of states (20 atoms, 36 k-points, 280-point k-mesh for the density of states, spin-polarised): 3.3 min on 16 vCPUs (Intel Xeon)."]}}